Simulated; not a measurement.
{"formula": "C15H12BrNO2S", "space_group": "P-1", "property": "Bader charges", "method": {"name": "r²SCAN+rVV10, with Bader's analysis of the density", "program": "our DFT code", "known_error": "In our tests on over 100 crystals, our DFT code's and VASP's mean charges of an element differed by 0.01 e in the median, and by about 0.3 e at most, in perchlorates, where our DFT code's match a calculation with all the electrons."}, "notes": ["Sites are numbered by element in the order of the structure's list, and are given only where an element's atoms differ by 0.05 e or more.", "A Bader charge is not an oxidation state: in a salt it's usually smaller, and in an alloy it also counts how the atoms share the space.", "Our own script averages the atoms' charges, and gives any maximum of the density on a bond between two like atoms of a non-metal or metalloid to those atoms.", "The remaining notes are on the crystal's structure and ground state.", "In a crystal of molecules, the gap in r²SCAN+rVV10 was typically 35 to 45% narrower than by G₀W₀ in our tests."], "values": {"mean_charges_e": {"C": 0.19, "H": 0.05, "O": -1.18, "N": -1.31, "S": 0.25, "Br": -0.1}, "charges_of_unlike_sites_e": {"C1": -0.13, "C2": 0.02, "C3": -0.01, "C4": 0.03, "C5": 0.05, "C6": 0.01, "C7": -0.02, "C8": -0.01, "C9": 0.0, "C10": 0.04, "C11": 1.25, "C12": -0.21, "C13": 1.5, "C14": 0.03, "C15": 0.36, "H1": 0.11, "H2": 0.01, "H3": 0.05, "H4": 0.0, "H5": 0.1, "H6": 0.04, "H7": 0.09, "H8": 0.04, "H9": 0.0, "H10": 0.03, "H11": 0.12, "H12": 0.04, "O1": -1.22, "O2": -1.14}, "mean_basin_volumes_Å3": {"C": 9.1, "H": 6.7, "O": 16.1, "N": 17.2, "S": 26.6, "Br": 35.6}}, "structure": {"cell": {"a": 7.587, "b": 7.792, "c": 12.791, "alpha": 88.38, "beta": 86.61, "gamma": 62.69}, "sites": [["C", "2i", 0.0274, 0.1295, 0.1762], ["C", "2i", 0.0591, 0.2478, 0.1022], ["C", "2i", 0.0622, 0.689, 0.9819], ["C", "2i", 0.1178, 0.9296, 0.8325], ["C", "2i", 0.1365, 0.4549, 0.6403], ["C", "2i", 0.2136, 0.742, 0.9914], ["C", "2i", 0.2239, 0.249, 0.5971], ["C", "2i", 0.2392, 0.8642, 0.9166], ["C", "2i", 0.2659, 0.7472, 0.5201], ["C", "2i", 0.2939, 0.5076, 0.6698], ["C", "2i", 0.3393, 0.6725, 0.0806], ["C", "2i", 0.3504, 0.63, 0.6151], ["C", "2i", 0.3917, 0.3037, 0.8379], ["C", "2i", 0.4084, 0.4308, 0.7598], ["C", "2i", 0.4497, 0.5061, 0.2283], ["H", "2i", 0.0371, 0.6026, 0.0428], ["H", "2i", 0.0426, 0.5582, 0.5831], ["H", "2i", 0.0408, 0.4667, 0.71], ["H", "2i", 0.1059, 0.2086, 0.5866], ["H", "2i", 0.1358, 0.0271, 0.7761], ["H", "2i", 0.1563, 0.8947, 0.5409], ["H", "2i", 0.1767, 0.2884, 0.1094], ["H", "2i", 0.1928, 0.6834, 0.4754], ["H", "2i", 0.3026, 0.2365, 0.5211], ["H", "2i", 0.3268, 0.145, 0.651], ["H", "2i", 0.3513, 0.9117, 0.924], ["H", "2i", 0.3813, 0.7553, 0.4682], ["O", "2i", 0.281, 0.2313, 0.845], ["O", "2i", 0.4744, 0.7406, 0.0822], ["N", "2i", 0.3221, 0.5563, 0.1505], ["S", "2i", 0.4571, 0.3501, 0.3279], ["Br", "2i", 0.1908, 0.041, 0.2928]], "relaxed_in": "r²SCAN+rVV10", "starting_structure": "a measured one from the Crystallography Open Database"}, "ground_state": {"method": "r²SCAN+rVV10", "program": "our DFT code", "energy_above_hull_meV_per_atom": 233, "magnetic_order": "none"}, "notes_on_the_results": {"notes": ["The remaining notes are on the crystal's structure and ground state.", "Its volume ends 7% smaller than in the measured structure from which it began. The calculation leaves out thermal and zero-point expansion."]}, "run_times": {"this_property": ["Our DFT code, r²SCAN+rVV10 single point with Bader charges (64 atoms, 75 k-points): 51 s on 16 vCPUs (Intel Xeon)."]}}